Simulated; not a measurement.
{"formula": "YCuW2O8", "space_group": "P2/c", "property": "electric field gradients and quadrupole couplings", "method": {"name": "r²SCAN", "program": "dft", "known_error": "In our tests on 74 crystals, 83 quadrupole couplings of various elements lay typically 10% from the measured ones, and within 25% four times in five, though small ones can be far off."}, "notes": ["The gradients are for atoms at rest. Vzz is the tensor's principal value of largest size. A coupling is the size of eQVzz/h, for the isotope's tabulated quadrupole moment Q (Stone, IAEA, INDC(NDS)-0833, 2021). A site's number counts its element's sites in the structure's order.", "Spin–orbit coupling is left out, which can move the gradients at and beside W. In our tests it moved some heavy elements' by next to nothing, and Bi's in Bi₂Se₃ by over half.", "We haven't compared a gradient at W with measurement, so the known error doesn't cover it.", "The remaining notes are on the crystal's structure and ground state.", "r²SCAN binds monovalent Cu in oxides too weakly against divalent Cu and the metal, by about 0.1 eV for each Cu atom in our test against measurement. So it makes Cu₂O unstable against CuO and Cu, though the real one is stable.", "r²SCAN puts Cu's and Ag's filled d levels too high, so such a compound's gap is typically 0.8 to 1.5 eV too narrow, and can close."], "caution": "Some of these results are doubtful; see the notes after them.", "values": {"sites": {"Y": {"Vzz_1e21_V_per_m2": 6.82, "asymmetry": 0.87}, "Cu": {"Vzz_1e21_V_per_m2": 2.62, "asymmetry": 0.67, "Vzz_axis": "along b", "isotope": "63Cu", "quadrupole_coupling_size_MHz": 13.9, "highest_NQR_line_MHz": 7.46}, "W": {"Vzz_1e21_V_per_m2": 22.2, "asymmetry": 0.89}, "O1": {"Vzz_1e21_V_per_m2": 3.26, "asymmetry": 0.9, "isotope": "17O", "quadrupole_coupling_size_MHz": 2.02, "highest_NQR_line_MHz": 0.542}, "O2": {"Vzz_1e21_V_per_m2": -1.91, "asymmetry": 0.23, "isotope": "17O", "quadrupole_coupling_size_MHz": 1.18, "highest_NQR_line_MHz": 0.35}, "O3": {"Vzz_1e21_V_per_m2": 2.53, "asymmetry": 0.95, "isotope": "17O", "quadrupole_coupling_size_MHz": 1.57, "highest_NQR_line_MHz": 0.418}, "O4": {"Vzz_1e21_V_per_m2": 2.94, "asymmetry": 0.82, "isotope": "17O", "quadrupole_coupling_size_MHz": 1.82, "highest_NQR_line_MHz": 0.496}}}, "structure": {"cell": {"a": 4.982, "b": 5.895, "c": 10.889, "beta": 113.73}, "sites": [["Y", "2e", 0, 0.1869, 0.25], ["Cu", "2f", 0.5, 0.7762, 0.25], ["W", "4g", 0.235, 0.323, 0.9833], ["O", "4g", 0.1502, 0.4164, 0.6138], ["O", "4g", 0.2122, 0.1317, 0.1064], ["O", "4g", 0.2734, 0.1358, 0.8612], ["O", "4g", 0.3498, 0.3869, 0.4067]], "relaxed_in": "r²SCAN", "starting_structure": "a measured one from the Crystallography Open Database"}, "ground_state": {"method": "r²SCAN", "program": "dft", "energy_above_hull_meV_per_atom": 16, "magnetic_order": "none"}, "notes_on_the_results": {"notes": ["By Löwdin's projections, Cu's d orbitals hold 9.71 electrons, and dxy + dx²−y² − (dxz + dyz)/2 − dz² is −0.07, with z along the axis of Vzz. These counts move charge from anions to cations, so they compare only between sites with like neighbours, and to about 0.03 electron. A positive imbalance makes Vzz more positive, but uneven p orbitals, which aren't counted, often outweigh it.", "Where the asymmetry is near 1, Vzz's sign and axis say little."]}, "run_times": {"this_property": ["r²SCAN single point with electric field gradients (24 atoms, 140 k-points): 11 s on 16 vCPUs (AMD EPYC).", "r²SCAN single point (24 atoms, 140 k-points): 16 s on 16 vCPUs (AMD EPYC).", "Together these used 7.2 vCPU-minutes."]}}